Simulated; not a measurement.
{"material": "amorphous Ti₈₁Hf₁₁Bi₈ oxide", "nominal_atomic_percent": {"Bi": 2.7, "Hf": 3.72, "O": 66.22, "Ti": 27.36}, "how_its_cells_were_made": "The learned potential PET-MAD-S 1.6 cooled 6 melts of about 99 atoms (starting temperature 3000 to 3300 K) at 67 to 73 K/ps, with its pressure corrected to DFT's, to 45% of their starting temperature, and then to 300 K in a few ps. VASP, in r²SCAN+rVV10 without spin, then relaxed each glass's atoms and volume at 0 K. Springs kept the hot anions from pairing. So fast a quench leaves more disorder than a real glass has, and the composition may really crystallise or unmix.", "cell": "Number 5 of 6. One cell's values scatter about the glass's.", "atoms_in_the_cell": {"Bi": 4, "Hf": 3, "O": 66, "Ti": 27}, "structure": {"method": "A learned potential's quench, last relaxed in r²SCAN+rVV10 by our DFT code.", "cubic_cell_side_angstrom": 10.662, "positions_angstrom": {"Bi": [[4.42, 2.92, 4.76], [7.53, 6.4, 8.67], [6.1, 9.83, 5.09], [3.72, 6.3, 0.03]], "Hf": [[0.8, 0.9, 2.56], [6.12, 5.9, 5.46], [1.79, 0.51, 5.92]], "O": [[3.35, 10.65, 7.18], [8.08, 0.43, 6.32], [9.46, 1.3, 2.66], [2.92, 8.91, 1.88], [5.46, 1.4, 5.99], [10.24, 8.2, 0.59], [3.58, 4.53, 6.34], [5.51, 1.95, 0.3], [1.97, 1.63, 9.42], [4.4, 8.32, 9.91], [0.59, 3.55, 7.51], [1.8, 9.67, 9.72], [9.1, 9.37, 4.65], [0.04, 0.02, 0.57], [0.57, 4.59, 4.7], [0.61, 4.77, 9.98], [7.7, 5.89, 2.53], [5.83, 9.81, 7.58], [8.56, 3.19, 7.59], [7.43, 2.67, 1.78], [2.92, 3.6, 0.32], [0.14, 0.72, 4.6], [0.14, 7.71, 8.58], [0.53, 0.51, 7.44], [7.88, 8.61, 1.43], [1.69, 7.3, 3.81], [2.67, 0.9, 1.25], [0.61, 9.52, 2.64], [10.06, 2.04, 9.73], [10.32, 7.35, 5.75], [6.82, 7.66, 4.68], [4.35, 2.62, 8.55], [4.29, 9.42, 3.97], [7.24, 0.26, 3.49], [5.42, 6.25, 7.3], [2.33, 2.46, 5.68], [6.84, 1.3, 8.31], [5.45, 10.07, 1.44], [8.07, 0.59, 0.62], [6.3, 4.5, 9.19], [2.08, 4.98, 2.45], [1.68, 7.18, 0.14], [4.3, 0.25, 9.52], [8.09, 8.52, 7.16], [1.35, 9.16, 5.67], [3.59, 5.46, 8.69], [5.45, 4.45, 1.1], [6.05, 3.83, 6.41], [9.48, 5.53, 8.5], [4.95, 1.41, 2.94], [9.89, 7.25, 3.33], [5.63, 4.77, 3.88], [2.5, 0.61, 3.77], [10.45, 5.52, 1.65], [4.42, 6.77, 2.54], [6.04, 6.9, 0.59], [2.85, 8.05, 7.62], [8.48, 3.58, 10.48], [7.26, 9.14, 9.72], [9.33, 10.19, 9.05], [4.16, 6.98, 5.23], [8.73, 6.46, 10.58], [1.68, 6.05, 6.72], [0.39, 2.68, 1.48], [7.95, 5.99, 6.25], [8.22, 2.45, 4.92]], "Ti": [[8.89, 0.82, 4.41], [3.41, 1.96, 10.37], [9.87, 3.72, 8.73], [7.7, 10.24, 8.01], [0.47, 0.59, 9.23], [8.49, 7.67, 5.66], [5.05, 0.84, 7.85], [3.37, 9.48, 8.82], [1.35, 8.94, 0.81], [7.41, 2.32, 6.55], [5.94, 5.69, 2.27], [8.88, 7.0, 1.75], [8.95, 9.66, 0.17], [1.25, 4.2, 0.99], [6.48, 1.05, 1.93], [0.11, 8.74, 4.24], [6.05, 8.69, 0.35], [1.57, 4.13, 6.17], [3.46, 7.79, 3.61], [6.57, 3.39, 0.13], [0.96, 7.73, 7.0], [4.89, 4.24, 7.97], [10.53, 6.52, 9.99], [0.67, 5.79, 3.32], [9.16, 2.14, 0.85], [3.54, 6.47, 6.96], [3.76, 10.65, 2.49]]}}, "density": {"method": "The volume that VASP's r²SCAN+rVV10 gave after the learned potential's quench.", "known_error": "It was 4% from the measured density (root mean square) in 45 oxide glasses and dense films.", "g_per_cm3": 5.1}, "thermal_conductivity": {"method": "Calculated by the harmonic theory of Allen and Feldman, in r²SCAN+rVV10 without spin, by our plane-wave PAW DFT code. That relaxed the cell's atoms again at its volume, to 0.003 eV/Å, and found its force constants by perturbation theory, at 500 eV and Γ. They were interpolated to 4×4×4 wavevectors, with the long-ranged forces of the Born charges. A mode's diffusivity sums its couplings to the others by the heat flux, and we gave that sum's delta function a Gaussian's standard deviation of 1.2 meV, which is four spacings of the lower half of the modes. The modes have Bose–Einstein statistics, and the structure is frozen at every temperature. Anharmonicity, the long free paths of sound waves, any electrons' heat and a film's interfaces are left out.", "known_error": "It usually reads low, and it failed its check on films. For about 55 bulk oxide glasses at room temperature, it gave a median 0.8 of the measured value, and 0.65 to 1.1 for eight in ten. About a quarter of those were measured as diffusivities, which we multiplied by our own heat capacities. For 19 oxide and nitride films the median was 0.8 too, but that range was 0.5 to 1.6, and it predicted the changes between one laboratory's films no better than assuming none. In–Zn and In–Ga–Zn oxides read 0.45 to 0.75, and no oxide of Hf or Zr could be checked. Other temperatures are nearly unchecked, and the cold values can be much lower still, as Si₃N₄'s was at 100 K.", "at_300_k_w_per_m_k": 0.97, "along_x_y_and_z_at_300_k_w_per_m_k": [0.977, 0.971, 0.962], "by_temperature_w_per_m_k": {"100 K": 0.428, "150 K": 0.632, "200 K": 0.783, "250 K": 0.892, "300 K": 0.97, "400 K": 1.07, "500 K": 1.12, "600 K": 1.16}}, "dielectric_response": {"method": "Perturbation theory in r²SCAN+rVV10 by our DFT code, on a shifted 2×2×2 mesh, with the ions' part from the harmonic modes at Γ. One soft mode can dominate that part in a cell.", "known_error": "These weren't themselves checked against measurements. In 356 oxide cells both constants were a median 2% above those of a method in VASP, whose static constant erred by about 25% against measured oxides. That one was 1.6 to 1.8 times too high for five of nine films with much La or Zr, and only 0.4 to 0.6 of the four highest measured constants, those of Nb₂O₅, SrTa₂O₆, LaLuO₃ and a bismuth borate.", "electronic_dielectric_constant": 5.46, "static_dielectric_constant": 32.2, "mean_born_charges_e": {"Bi": 4.78, "Hf": 5.35, "O": -2.69, "Ti": 5.28}}, "run_times": ["r²SCAN+rVV10 relaxation, perturbation theory with a field and Allen–Feldman sums in our DFT code (100 atoms): 677 s on 16 vCPUs (AMD EPYC)."]}